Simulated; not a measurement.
{"formula": "LaPd2As2", "space_group": "I4/mmm", "property": "relaxed structure and ground state", "method": {"name": "r²SCAN", "program": "dft", "in_general": "The crystal is relaxed with density functional theory in a plane-wave PAW code, using r²SCAN, a meta-GGA functional, with spin. DFT starts from a learned potential's guess (PET-MAD or PET-OMat) where that lies near the starting structure, and from the starting structure too where the guess goes far. A few collinear magnetic orders are tried wherever a moment survives, and the relaxation keeps the starting symmetry unless such an order lowers it. All this is at 0 K, for perfectly ordered crystals, without zero-point energy, spin–orbit coupling, a Hubbard U or long-range dispersion forces."}, "structure": {"cell": {"a": 4.338, "c": 10.406}, "sites": [["La", "2a", 0, 0, 0], ["Pd", "4d", 0, 0.5, 0.25], ["As", "4e", 0, 0, 0.3794]], "relaxed_in": "r²SCAN", "starting_structure": "a calculated one from the Materials Project", "before_relaxation": {"space_group": "I4/mmm", "cell": {"a": 4.33, "c": 10.443}, "sites": [["La", "2a", 0, 0, 0], ["Pd", "4d", 0, 0.5, 0.25], ["As", "4e", 0, 0, 0.3796]]}}, "values": {"volume_Å3_per_atom": 19.58, "density_g_per_cm3": 8.51, "formation_energy_eV_per_atom": -0.989, "cohesive_energy_eV_per_atom": 4.56, "band_gap_eV": 0.0, "magnetic_order": "none"}, "notes_on_the_results": {"notes": ["Relaxed LaPd₂As₂: space group I4/mmm, 5 atoms in the primitive cell, 19.58 Å³ per atom, 8.51 g/cm³", "Neighbours: La has 8 As at 3.31 Å and 8 Pd at 3.39 Å [2 more As at 3.95 Å]. Pd has 4 As at 2.55 Å, 4 Pd at 3.07 Å and 4 La at 3.39 Å [PdAs₄ tetrahedron, angles 106 to 116°]. As has 1 As at 2.51 Å, 4 Pd at 2.55 Å and 4 La at 3.31 Å.", "Formation energy: −0.989 eV per atom, from double hcp La (space group P6_3/mmc), fcc Pd (space group Fm-3m, ferromagnetic in r²SCAN, unlike the real metal; the moments lower it by about 10 meV per atom) and black As (space group Cmce, not its usual form).", "Magnetism: no moments. No lower state came from starting with parallel spins.", "Band gap (r²SCAN): none, so it is a metal. The density of states at the Fermi level, averaged over about 0.1 eV, is 0.30 per eV per atom."]}, "run_times": {"this_calculation": ["r²SCAN single point, 5 runs (5 atoms): from 5 s (400 k-points, light settings) to 12 s (864 k-points) on 4 vCPUs, summing to 37 s.", "r²SCAN relaxation (5 atoms, 400 k-points, 5 steps): 13 s on 4 vCPUs (Intel Xeon).", "r²SCAN single point with band energies (5 atoms, 512 k-points, bands at 199 k-points): 11 s on 4 vCPUs (AMD EPYC).", "Together these used 4.1 vCPU-minutes."]}}